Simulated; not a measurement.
{"formula": "Mg3Zr2Cu4", "space_group": "P-3m1", "property": "relaxed structure and formation energy", "method": {"name": "r²SCAN", "program": "dft", "known_error": "On alloys and other crystals with few anions or none in our tests, it missed measured formation enthalpies by 0.05 eV per atom and volumes by 1.5% on average. Its competing phases and elements may have used any of our builds. Put on one zero, their energies agreed within 0.13 meV per atom in nine of ten, but about one magnetic run in fifty ended in another state."}, "notes": ["A learned potential took the relaxation's first steps, and DFT finished it. No distortion of lower symmetry was looked for, except any that an order of spins or orbitals brings, so the crystal may be unstable against one.", "The hull is built from a list of measured and predicted phases of these elements, in the same method. Most of those were relaxed by a learned potential and then loosely by DFT, which in a few left the potential's cell as it was.", "In our tests the cohesive energies of 22 transition metals missed by 0.4 eV per atom on average, and a compound carries its elements' errors in proportion.", "The states at the Fermi level are averaged over about 0.1 eV.", "A label such as Mg1 counts that element's sites, in the structure's order.", "The formation energy is relative to hcp Mg, ω-Zr (lower in r²SCAN than its usual form) and fcc Cu.", "Our list of phases has no other structure of this formula, so none was compared."], "structure": {"cell": {"a": 4.498, "c": 8.546}, "sites": [["Mg", "1a", 0, 0, 0], ["Mg", "2d", "1/3", "2/3", 0.4212], ["Zr", "2d", "1/3", "2/3", 0.7917], ["Cu", "2c", 0, 0, 0.353], ["Cu", "2d", "1/3", "2/3", 0.1021]], "relaxed_in": "r²SCAN", "before_relaxation": {"source": "a calculated one from the Alexandria database", "space_group": "P-3m1", "cell": {"a": 4.534, "c": 8.604}, "sites": [["Mg", "1a", 0, 0, 0], ["Mg", "2d", "1/3", "2/3", 0.4218], ["Zr", "2d", "1/3", "2/3", 0.7918], ["Cu", "2c", 0, 0, 0.3504], ["Cu", "2d", "1/3", "2/3", 0.1037]]}}, "values": {"formation_energy_eV_per_atom": -0.086, "energy_above_hull_meV_per_atom": 76, "cohesive_energy_eV_per_atom": 3.65, "band_gap_eV": 0.0, "states_at_fermi_level_per_eV_per_atom": 0.45, "unenhanced_sommerfeld_coefficient_mJ_per_K2_per_mol_of_atoms": 1.07, "density_g_per_cm3": 5.65, "volume_Å3_per_atom": 16.64, "magnetic_order": "none", "dimensions_of_bonding": 3, "is_polar": false, "nearest_neighbours_Å": {"Cu–Cu": 2.51, "Zr–Cu": 2.65, "Mg–Cu": 2.66}, "neighbours": {"Mg1": "8 Cu (6 at 2.74 and 2 at 3.02 Å) and 6 Zr at 3.15 Å", "Mg2": "4 Cu (3 at 2.66 and 1 at 2.73 Å), 3 Mg at 2.93 Å and 4 Zr at 3.17 Å", "Zr": "7 Cu (1 at 2.65, 3 at 2.75 and 3 at 2.88 Å) and 7 Mg (3 at 3.15 and 4 at 3.17 Å)", "Cu1": "1 Cu at 2.51 Å, 4 Mg (3 at 2.66 and 1 at 3.02 Å) and 3 Zr at 2.88 Å", "Cu2": "4 Zr (1 at 2.65 and 3 at 2.75 Å), 4 Mg (1 at 2.73 and 3 at 2.74 Å) and 3 Cu at 3.13 Å"}, "lowest_mixture_of_other_formulas": [{"formula": "MgZrCu2", "space_group": "Fm-3m", "share_of_atoms": 0.889, "formation_energy_eV_per_atom": -0.182, "structure_is_by_analogy": true}, {"formula": "Mg", "share_of_atoms": 0.111}], "energy_above_that_mixture_meV_per_atom": 76}, "notes_on_the_results": {"notes": ["No lower state came from starting with parallel or opposed spins."]}, "run_times": {"relaxation_and_ground_state": ["The learned potential PET-MAD, first guess at the structure, which DFT may not use (9 atoms): 17 s on 4 vCPUs (AMD EPYC).", "r²SCAN single point, 8 runs (9 atoms): from 9 s (256 k-points, light settings) to 23 s (726 k-points) on 4 vCPUs (Intel Xeon), summing to 2.1 min.", "r²SCAN single point, 4 runs (18 atoms, 128 k-points, spin-polarised, light settings): 11 to 32 s each on 16 vCPUs (Intel Xeon), summing to 75 s.", "r²SCAN relaxation, 2 runs (9 atoms): 8 s (726 k-points, 4 steps) and 10 s (320 k-points, 5 steps) on 16 vCPUs (Intel Xeon).", "r²SCAN single point with band energies (9 atoms, 375 k-points, bands at 208 k-points): 15 s on 16 vCPUs (Intel Xeon).", "Together these used 38 vCPU-minutes."]}}